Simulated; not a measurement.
{"formula": "Cs2GdYS4", "space_group": "P-3m1", "property": "effective masses", "method": {"name": "r²SCAN+rVV10 without spin–orbit coupling or phonons, as the bare bands' conductivity masses, averaged over each edge's carriers at 300 K", "program": "The DFT code and BoltzTraP2 26.3.1", "known_error": "We have no test on magnets, whose masses depend strongly on the functional."}, "notes": ["A carrier's mass is the harmonic mean over directions.", "The distance to the next band is the least at one k-point, among the states within 0.1 eV of the edge.", "The masses are averaged over magnetic domains.", "Spin–orbit coupling on its heavy atoms can change the masses markedly.", "The moments are held in their order, which a real crystal may have lost at 300 K. Another order, even of nearly the same energy, can halve or double a heavy mass.", "The remaining notes are on the crystal's structure and ground state.", "The gap in r²SCAN+rVV10 is typically 20 to 30% too narrow, by our tests.", "r²SCAN+rVV10 can choose the wrong magnetic order, or give one to a crystal that really has none."], "structure": {"cell": {"a": 4.082, "c": 16.02}, "sites": [["Cs", "2d", "1/3", "2/3", 0.2508], ["Gd", "1a", 0, 0, 0], ["Y", "1b", 0, 0, 0.5], ["S", "2d", "1/3", "2/3", 0.5912], ["S", "2d", "1/3", "2/3", 0.907]], "relaxed_in": "r²SCAN+rVV10", "starting_structure": "a calculated one from the Open Quantum Materials Database"}, "values": {"electron_mass_mₑ": 0.56, "electron_masses_by_direction_mₑ": {"in the ab plane": 0.55, "along c": 0.58}, "electron_density_of_states_mass_mₑ": 0.98, "effective_density_of_conduction_states_at_300_K_per_cm3": 2.5e+19, "distance_to_the_next_conduction_band_of_its_spin_eV": 0.03, "hole_mass_mₑ": 1.5, "hole_masses_by_direction_mₑ": {"in the ab plane": 1.0, "along c": 8.4}, "hole_density_of_states_mass_mₑ": 3.4, "effective_density_of_valence_states_at_300_K_per_cm3": 1.6e+20, "distance_to_the_next_valence_band_of_its_spin_eV": 0.0}, "ground_state": {"method": "r²SCAN+rVV10", "program": "dft", "energy_above_hull_meV_per_atom": 0, "magnetic_order": "antiferromagnetic"}, "notes_on_the_results": {"notes": ["The magnetic cell is twice as large as the crystal's primitive cell. That folds the bands, so the next band can be the same one, brought from another wavevector."]}, "run_times": {"this_property": ["r²SCAN+rVV10 single point with band energies, 7 runs (16 atoms, 150 k-points, spin-polarised): from 50 s (bands at 1 k-point) to 2.4 min (bands at 320 k-points) on 16 vCPUs (Intel Xeon), summing to 11 min.", "BoltzTraP2, band interpolation and Boltzmann transport (16 atoms, 24 bands, 753 irreducible k-points): 26 s on 4 vCPUs (AMD EPYC).", "Together these used 3.0 vCPU-hours."]}}